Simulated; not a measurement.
{"material": "amorphous SiO₂/largely crystalline HfO₂ with an oxide layer of 75% Zr and 25% Lu", "family": "dipole layers between amorphous silica and largely crystalline hafnia", "design": {"dopant": "Zr", "codopant": "Lu", "share": 25}, "added_cations_1e14_per_cm2": {"Lu": 1.81, "Zr": 5.44}, "method": "Learned potentials made this structure. NEP89 quenched the two films, and PET-MAD relaxed them, and then, with every mass set to 25 u, melted the middle of the stack at 5000 K, held it at 3200 K for 4.5 ps, cooled it to 1400 K in 9 ps and then to 100 K, and relaxed it. r²SCAN at 500 eV (PAW, Γ point, dipole correction) then relaxed it for up to 12 steps, towards 0.12 eV/Å. Atoms tagged 0 stayed where the potentials put them, and those tagged 2 moved as one body. The undoped stacks' and crystalline oxides' values were calculated beforehand in the DFT code, with the same PAW files. A threshold shift is the vacuum step of a blank, which is the same stack with a layer of HfO₂, less this stack's.", "check_against_measurements": "This method missed its check: for six elements, differences between mean shifts were 0.32 V off, where 0.25 was allowed and predicting no change gives 0.44. That supports a large change's direction, and not its size. The other quantities are unchecked. No measured shift was compared for Lu. No measured shift was compared for Zr.", "limits": "There is no silicon channel, gate metal or fixed charge, and the layer was put at the interface by hand. The potentials have no explicit long-range electrostatics. PET-MAD's energies favour large dipoles more than r²SCAN's do, so it probably exaggerates differences between layers. The slab's free faces can set its gap. The melt's height is fixed by an assumed volume for each oxide, which the added thickness mostly repeats.", "note": "This is one small glass. Its step scatters from glass to glass by 0.6 to 1.2 V, depending on the layer, so only the mean of many is a prediction. A state's shares are as the DFT code divides it among the atoms, and another division would give other shares.", "zero_of_the_shifts": "The blank only adds HfO₂ to HfO₂, which should shift nothing, yet its vacuum step lies 0.26 ± 0.05 V from that of the stack with no layer, for an unknown cause. So the zero of these shifts is unsure by about that much, and those from the blank were mostly more negative than the measured ones. This layer's mean shift is negative from the blank and positive from the stack with no layer, so the calculation doesn't show which way it moves a threshold.", "threshold_shift_of_all_cells_V": {"mean": -0.093, "standard_error": 0.061, "cells": 127, "mean_from_the_stack_with_no_layer": 0.165}, "r2SCAN": {"vacuum_step_hafnia_less_silica_eV": -0.93, "slab_gap_eV": 4.067, "highest_filled_state_shares": {"O": 0.95, "Si": 0.0, "Hf": 0.05, "Zr": 0.0, "Lu": 0.0}, "lowest_empty_state_shares": {"O": 0.34, "Si": 0.01, "Hf": 0.16, "Zr": 0.48, "Lu": 0.01}, "threshold_shift_V": -0.59, "largest_force_left_eV_per_angstrom": 0.069, "dopants": {"Lu": {"effective_coordination_number": 4.84, "oxygen_bond_angstrom": 2.176, "share_of_its_oxygens_on_Si": 0.5, "share_of_its_oxygens_on_Hf": 0.4}, "Zr": {"effective_coordination_number": 4.73, "oxygen_bond_angstrom": 2.055, "share_of_its_oxygens_on_Si": 0.33, "share_of_its_oxygens_on_Hf": 0.63}}, "Si_O_Si_bridges": 41, "oxygens_on_one_Si": 14, "O_O_bonds": 0}, "structure_from_the_learned_potentials": {"cell_angstrom": [10.5, 10.5, 29.0], "elements": "O Si O Si O O O Si O O Si Si O O Si Si O Si O Si O O O O O O Si O O Si Si O Si O O O O O O O O O Si O Si Si Si Si O O O O O O O O Si Si O O O O Si Si O O Si O O O O Si O O Hf O Hf O O O O O O O Hf Hf O Hf O O O O O O O O O O O Hf O Hf O O O Hf Hf O Hf O Hf O O O O Hf O O O O O Hf Hf Hf O Hf O Hf O O O O O Hf Hf O Hf Hf Hf O Hf O Hf O Zr O Zr Lu O O Zr O O O O Zr O O Zr O O O O Lu Zr O O", "tags": "10011010111001110001011000111001110010000001100101111000100010110011111012112111111111122212211122222221211122212221212122211111222121122221112211111111111111111111111", "positions_angstrom": [[6.08, 1.275, 12.329], [8.084, 5.656, 6.529], [2.458, 1.23, 7.726], [3.177, 2.198, 11.03], [3.978, 6.105, 9.909], [4.621, 7.228, 5.434], [2.025, 2.378, 12.167], [8.967, 0.831, 7.114], [3.657, 6.918, 12.442], [6.231, 8.471, 10.613], [1.344, 3.781, 12.593], [7.81, 8.662, 6.731], [7.625, 8.585, 8.364], [8.238, 6.779, 10.575], [2.928, 6.222, 11.167], [6.803, 9.416, 9.459], [8.011, 5.58, 8.158], [2.859, 3.557, 5.696], [8.404, 7.239, 6.202], [7.266, 7.636, 11.561], [5.014, 1.647, 7.172], [7.315, 7.877, 15.118], [4.71, 8.403, 14.236], [6.356, 9.006, 6.099], [0.539, 3.223, 7.894], [4.599, 8.04, 7.898], [6.087, 2.498, 11.239], [9.363, 4.523, 10.132], [6.247, 6.817, 12.51], [5.016, 5.669, 5.848], [3.93, 6.607, 8.324], [7.88, 10.431, 10.137], [1.198, 7.433, 9.042], [2.037, 4.97, 11.671], [9.648, 1.973, 6.165], [4.716, 5.544, 7.426], [9.445, 1.99, 10.539], [10.43, 6.488, 8.882], [6.643, 5.344, 5.764], [5.637, 10.237, 8.688], [2.336, 6.854, 8.082], [2.965, 3.714, 7.308], [6.07, 1.26, 8.319], [6.172, 3.174, 14.127], [4.959, 6.943, 13.454], [10.417, 3.417, 6.375], [4.815, 8.59, 6.368], [8.475, 6.785, 14.858], [9.85, 0.458, 8.408], [10.31, 10.182, 11.118], [1.355, 8.414, 16.361], [4.545, 3.056, 11.417], [1.849, 7.34, 10.615], [3.967, 4.629, 5.101], [7.546, 1.38, 7.672], [0.984, 8.976, 8.973], [6.008, 1.607, 13.925], [3.644, 0.997, 6.583], [3.87, 9.921, 6.153], [9.304, 4.615, 6.144], [7.46, 3.364, 11.555], [1.226, 3.705, 5.393], [8.988, 5.902, 9.418], [9.081, 3.395, 11.222], [8.76, 9.914, 6.326], [3.258, 1.998, 5.337], [9.398, 0.482, 9.992], [2.488, 2.97, 9.765], [6.104, 2.143, 9.661], [10.204, 3.68, 12.416], [7.249, 0.747, 14.588], [2.073, 2.758, 8.26], [8.176, 3.308, 16.182], [3.227, 9.148, 22.077], [8.418, 3.707, 18.281], [8.359, 5.223, 19.851], [1.474, 8.034, 22.362], [1.498, 7.789, 20.195], [0.037, 10.013, 18.722], [1.634, 5.1, 16.774], [7.79, 5.518, 14.163], [8.243, 10.497, 19.659], [4.944, 7.727, 20.273], [4.855, 5.75, 14.552], [1.572, 8.749, 18.389], [3.247, 6.17, 19.856], [5.074, 9.778, 16.769], [10.225, 0.121, 23.465], [8.474, 4.218, 23.891], [4.973, 4.218, 23.899], [3.278, 7.434, 18.262], [8.476, 1.412, 23.84], [1.477, 9.472, 23.889], [5.176, 5.318, 19.89], [6.709, 8.009, 18.322], [9.794, 2.065, 17.885], [10.224, 9.148, 22.076], [8.473, 9.47, 23.891], [4.974, 6.661, 23.842], [3.226, 5.368, 23.467], [10.222, 1.371, 21.88], [3.227, 0.117, 23.468], [1.472, 6.662, 23.834], [2.439, 2.43, 17.015], [1.471, 1.414, 23.838], [10.051, 1.223, 19.726], [10.192, 6.182, 19.8], [9.018, 6.174, 16.264], [6.725, 0.119, 23.467], [3.227, 3.898, 22.076], [8.473, 2.783, 22.365], [8.566, 7.75, 20.185], [6.721, 3.899, 22.078], [3.226, 1.371, 21.885], [4.975, 9.469, 23.894], [1.474, 3.626, 18.417], [6.719, 6.622, 21.885], [3.284, 4.432, 18.67], [6.722, 9.15, 22.075], [1.177, 2.4, 19.997], [10.224, 6.62, 21.881], [8.473, 8.034, 22.365], [6.723, 5.367, 23.469], [0.473, 6.623, 16.198], [2.994, 10.127, 18.151], [6.428, 9.575, 15.404], [5.3, 10.396, 19.653], [4.783, 8.901, 18.599], [1.477, 4.22, 23.891], [3.226, 6.621, 21.884], [4.978, 1.412, 23.843], [7.989, 9.987, 16.767], [8.476, 6.659, 23.835], [5.184, 3.832, 18.5], [6.786, 6.498, 19.737], [10.226, 3.896, 22.076], [4.975, 8.031, 22.366], [1.476, 2.782, 22.364], [10.226, 5.368, 23.464], [1.435, 5.206, 20.003], [6.589, 1.291, 19.839], [4.748, 3.945, 16.41], [4.974, 2.781, 22.368], [6.723, 1.373, 21.883], [6.676, 4.477, 15.498], [8.48, 2.558, 20.142], [3.479, 0.832, 16.471], [8.939, 1.265, 15.952], [6.774, 5.021, 17.829], [8.173, 8.605, 12.47], [8.62, 8.97, 18.473], [1.503, 8.993, 12.9], [9.869, 0.195, 14.374], [10.316, 7.434, 18.132], [3.306, 0.632, 10.761], [9.945, 9.314, 13.113], [10.195, 4.653, 18.306], [6.66, 2.361, 18.132], [2.565, 8.582, 14.532], [9.904, 7.474, 14.347], [5.137, 2.681, 20.203], [2.382, 10.421, 15.243], [2.204, 6.606, 14.859], [1.863, 9.646, 10.771], [3.09, 4.782, 15.422], [4.799, 0.986, 14.795], [1.856, 3.977, 14.115]]}, "structure_after_r2SCAN": {"cell_angstrom": [10.5, 10.5, 29.0], "elements": "O Si O Si O O O Si O O Si Si O O Si Si O Si O Si O O O O O O Si O O Si Si O Si O O O O O O O O O Si O Si Si Si Si O O O O O O O O Si Si O O O O Si Si O O Si O O O O Si O O Hf O Hf O O O O O O O Hf Hf O Hf O O O O O O O O O O O Hf O Hf O O O Hf Hf O Hf O Hf O O O O Hf O O O O O Hf Hf Hf O Hf O Hf O O O O O Hf Hf O Hf Hf Hf O Hf O Hf O Zr O Zr Lu O O Zr O O O O Zr O O Zr O O O O Lu Zr O O", "tags": "10011010111001110001011000111001110010000001100101111000100010110011111012112111111111122212211122222221211122212221212122211111222121122221112211111111111111111111111", "positions_angstrom": [[6.151, 1.233, 12.229], [8.084, 5.656, 6.529], [2.458, 1.23, 7.726], [3.188, 2.191, 11.027], [3.978, 6.085, 9.896], [4.621, 7.228, 5.434], [2.025, 2.359, 12.151], [8.967, 0.831, 7.114], [3.658, 6.841, 12.428], [6.216, 8.451, 10.59], [1.332, 3.763, 12.564], [7.81, 8.662, 6.731], [7.625, 8.585, 8.364], [8.237, 6.764, 10.568], [2.919, 6.189, 11.146], [6.801, 9.414, 9.459], [8.011, 5.58, 8.158], [2.859, 3.557, 5.696], [8.404, 7.239, 6.202], [7.252, 7.62, 11.541], [5.014, 1.647, 7.172], [7.3, 7.888, 15.0], [4.687, 8.341, 14.209], [6.356, 9.006, 6.099], [0.539, 3.223, 7.894], [4.599, 8.04, 7.898], [6.097, 2.509, 11.208], [9.378, 4.516, 10.108], [6.246, 6.782, 12.484], [5.016, 5.669, 5.848], [3.93, 6.607, 8.324], [7.872, 10.432, 10.13], [1.196, 7.432, 9.038], [2.015, 4.941, 11.63], [9.648, 1.973, 6.165], [4.716, 5.544, 7.426], [9.428, 1.99, 10.521], [10.43, 6.488, 8.882], [6.643, 5.344, 5.764], [5.637, 10.237, 8.688], [2.336, 6.854, 8.082], [2.965, 3.714, 7.308], [6.07, 1.26, 8.319], [6.164, 3.092, 14.073], [4.96, 6.892, 13.44], [10.417, 3.417, 6.375], [4.815, 8.59, 6.368], [8.44, 6.767, 14.821], [9.85, 0.458, 8.408], [10.309, 10.184, 11.104], [1.335, 8.408, 16.277], [4.551, 3.043, 11.433], [1.847, 7.316, 10.603], [3.967, 4.629, 5.101], [7.546, 1.38, 7.672], [0.984, 8.976, 8.973], [6.125, 1.526, 13.83], [3.644, 0.997, 6.583], [3.87, 9.921, 6.153], [9.304, 4.615, 6.144], [7.456, 3.39, 11.528], [1.226, 3.705, 5.393], [8.992, 5.9, 9.414], [9.074, 3.397, 11.199], [8.76, 9.914, 6.326], [3.258, 1.998, 5.337], [9.389, 0.48, 9.989], [2.499, 2.962, 9.762], [6.089, 2.186, 9.626], [10.196, 3.667, 12.392], [7.42, 0.734, 14.459], [2.073, 2.758, 8.26], [8.204, 3.259, 16.116], [3.217, 9.072, 21.991], [8.403, 3.645, 18.219], [8.332, 5.16, 19.764], [1.465, 7.957, 22.277], [1.512, 7.727, 20.112], [0.054, 9.953, 18.682], [1.575, 5.035, 16.693], [7.781, 5.47, 14.159], [8.243, 10.437, 19.56], [4.936, 7.647, 20.183], [4.87, 5.69, 14.53], [1.588, 8.706, 18.306], [3.237, 6.12, 19.768], [5.163, 9.784, 16.753], [10.216, 0.044, 23.38], [8.464, 4.142, 23.806], [4.963, 4.141, 23.813], [3.278, 7.386, 18.167], [8.467, 1.336, 23.755], [1.467, 9.396, 23.804], [5.164, 5.243, 19.801], [6.72, 7.946, 18.241], [9.841, 2.031, 17.832], [10.214, 9.072, 21.99], [8.464, 9.394, 23.806], [4.964, 6.585, 23.756], [3.216, 5.292, 23.382], [10.212, 1.295, 21.795], [3.217, 0.041, 23.382], [1.462, 6.586, 23.749], [2.466, 2.34, 17.018], [1.461, 1.337, 23.752], [10.051, 1.161, 19.662], [10.183, 6.116, 19.722], [8.972, 6.245, 16.262], [6.715, 0.042, 23.382], [3.218, 3.822, 21.991], [8.463, 2.706, 22.28], [8.569, 7.683, 20.092], [6.711, 3.823, 21.992], [3.217, 1.295, 21.8], [4.966, 9.393, 23.809], [1.448, 3.576, 18.355], [6.71, 6.546, 21.8], [3.265, 4.421, 18.542], [6.712, 9.074, 21.99], [1.169, 2.35, 19.938], [10.215, 6.544, 21.796], [8.464, 7.957, 22.28], [6.714, 5.291, 23.384], [0.453, 6.6, 16.131], [3.024, 10.074, 18.052], [6.476, 9.618, 15.342], [5.308, 10.304, 19.617], [4.797, 8.842, 18.522], [1.468, 4.144, 23.806], [3.216, 6.545, 21.798], [4.968, 1.336, 23.758], [8.04, 9.974, 16.696], [8.466, 6.583, 23.75], [5.145, 3.751, 18.427], [6.767, 6.434, 19.656], [10.216, 3.82, 21.99], [4.965, 7.955, 22.281], [1.467, 2.706, 22.278], [10.216, 5.292, 23.379], [1.427, 5.141, 19.925], [6.583, 1.217, 19.756], [4.726, 3.815, 16.326], [4.964, 2.705, 22.282], [6.714, 1.297, 21.798], [6.662, 4.395, 15.458], [8.466, 2.49, 20.059], [3.568, 0.798, 16.426], [9.046, 1.231, 15.894], [6.743, 4.927, 17.728], [8.154, 8.613, 12.426], [8.637, 8.908, 18.391], [1.501, 8.942, 12.852], [10.012, 0.099, 14.378], [10.364, 7.379, 18.062], [3.334, 0.63, 10.748], [9.95, 9.254, 13.083], [10.168, 4.604, 18.24], [6.644, 2.277, 18.045], [2.578, 8.558, 14.486], [9.887, 7.4, 14.271], [5.121, 2.6, 20.112], [2.488, 10.408, 15.18], [2.232, 6.583, 14.846], [1.872, 9.643, 10.775], [3.078, 4.747, 15.39], [4.992, 0.762, 14.701], [1.825, 3.959, 14.088]]}, "run_times": ["melt and quench of 2 cells with the learned potential PET-MAD, 64 runs (167 atoms): 2,313 to 8,141 s each on 4 vCPUs (AMD EPYC, Intel Xeon).", "r²SCAN relaxation, 128 runs (167 atoms): 123 to 738 s each on 16 vCPUs (AMD EPYC, Intel Xeon).", "HSE06 single point, 4 runs (167 atoms): 659 to 696 s each on 16 vCPUs (AMD EPYC)."]}